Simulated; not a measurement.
{"guest": "Sb", "face": "ZrSi₂(021)", "about": "Sb in place of Si, from the face inwards. That bears on whether it gathers at the face of a growing film of ZrSi2, or is buried in it. The face was cut from the crystal with a = 3.70, b = 14.79, c = 3.67 Å, with Si outermost.", "method": "Plane-wave PAW DFT in VASP 6.6.1, with its usual datasets at 450 eV. rev-vdW-DF2 made the structures, from the proposals of the learned potential PET-MAD. RPBE, BEEF-vdW and r²SCAN+rVV10 are single points on those, with all lengths scaled to each one's own lattice. The face is an ideal one, in a small cell with no other defect, and energies are electronic unless they say otherwise. The slab is Zr16Si32, 12.2 Å thick with its lowest 16 atoms held, in a cell of 0.61 nm² by 25.7 Å. Its k-mesh is 3×3 for structures and 4×5 shifted for energies, which are extrapolated from a Gaussian smearing of 0.2 eV, and have a dipole correction. The slab's runs have no spin, and each state was tested for a magnet from one start in rev-vdW-DF2. Against rev-vdW-DF2's, lengths are +0.7% in RPBE, +0.0% in BEEF-vdW, -0.2% in r²SCAN+rVV10. The guest is counted from SbH3 less 3/2 H2, in the gas, and the atom that it replaces from solid Si, which needn't be in equilibrium with this compound.", "search": "One Si atom was replaced in each of 4 of its planes, which belong to 2 unlike sublattices. Energies are compared within each. At each site, PET-MAD relaxed 32 starts up to 1.5 Å off the site, and DFT the lowest one or two that stayed within 2.4 Å of it and left the other atoms on theirs. Any structure in which whole planes of the film had slid was set aside, even if lower, since these values are for the unfaulted film. The guest may be lower between the atoms, on top of the face, or where a neighbour has filled the site, none of which is sought here, and nor is any barrier.", "known_errors": ["Our check against measurements, mostly quoted ones, had only lone atoms in pure metals, with no halogen and only two on a lattice site. It added the interstitials' zero-point energies. For the deepest H's energy against the enthalpy of solution in the bulk, in 14 cases (H), rev-vdW-DF2 was off by a mean 0.11 eV (24% of their mean size), and by 21% in the changes between them, which met our mark. The first figure is 42% in RPBE, 52% in BEEF-vdW and 23% in r²SCAN+rVV10. For the face's state against the deepest, beside the enthalpy of segregation, in 15 cases (C, S, Si and H), rev-vdW-DF2 was off by a mean 0.29 eV (23% of their mean size), and by 56% in the changes between them, which missed our mark. The first figure is 25% in RPBE, 25% in BEEF-vdW and 30% in r²SCAN+rVV10. Those on a lattice site were off by 0.70 eV (50%) and 0.75 eV (79%), against measurements that we had marked beforehand as weak.", "In random samples, the differences between a case's states and tops moved by a mean 0.01 eV (1% of their mean size) and at most 0.10 eV, in 174 cases, with two more k-points each way in rev-vdW-DF2. Lone atoms' formation energies then moved by a mean 0.01 eV (1% of their mean size) and at most 0.14 eV, in 171 cases. The Bader charges' grid wasn't tested.", "Our DFT code, a second code with its own datasets, differed on the energies between states and tops by a mean 0.02 eV (1% of their mean size) and at most 0.14 eV, in 122 cases, and in r²SCAN+rVV10 by a mean 0.02 eV (1% of their mean size) and at most 0.15 eV, in 122 cases. It didn't repeat the formation energies.", "On lattice sites, a larger slab moved those differences in rev-vdW-DF2 by a mean 0.11 eV (13% of their mean size) and at most 0.53 eV, in 18 cases, and the formation energies by a mean 0.09 eV (5% of their mean size) and at most 0.59 eV, in 20 cases.", "Between the atoms, a larger slab moved those differences in rev-vdW-DF2 by a mean 0.08 eV (4% of their mean size) and at most 0.37 eV, in 9 cases, and the formation energies by a mean 0.05 eV (4% of their mean size) and at most 0.20 eV, in 9 cases.", "With three times the starts, on the same potential, 1 of 119 states and 1 of 15 tops were new or over 0.05 eV lower."], "sites": [{"site_under_the_outermost_atoms_Å": 0.0, "sublattice": "A", "the_guest_lies": "in the site", "formation_energy_eV": {"rev-vdW-DF2": -2.25, "RPBE": -1.77, "BEEF-vdW": -2.13, "r²SCAN+rVV10": -2.26, "range": "0.49 eV, 23% of their mean size", "signs": "agree"}, "energy_over_that_at_5.6_Å_eV": {"rev-vdW-DF2": -2.03, "RPBE": -2.09, "BEEF-vdW": -2.19, "r²SCAN+rVV10": -2.18, "range": "0.16 eV, 8% of their mean size", "signs": "agree"}, "in_rev-vdW-DF2": {"move_off_the_site_Å": 0.39, "height_over_the_clean_face's_outermost_atoms_Å": 0.39, "nearest_neighbours_Å": {"Si": [2.68], "Zr": [3.04, 3.04, 3.05, 3.06]}, "bader_charge_e": -0.59, "largest_move_of_a_film_atom_Å": 0.07, "it_and_its_neighbours_Å": "Sb 0.00 0.00 0.39; Si -0.26 -0.06 -2.27; Zr -2.22 1.42 -1.13; Zr -1.40 -2.24 -1.12; Zr 1.26 2.22 -1.28; Zr 2.09 -1.46 -1.29"}}, {"site_under_the_outermost_atoms_Å": 0.4, "sublattice": "B", "the_guest_lies": "in the site", "formation_energy_eV": {"rev-vdW-DF2": -2.41, "RPBE": -1.9, "BEEF-vdW": -2.27, "r²SCAN+rVV10": -2.44, "range": "0.54 eV, 24% of their mean size", "signs": "agree"}, "energy_over_that_at_5.3_Å_eV": {"rev-vdW-DF2": -1.47, "RPBE": -1.47, "BEEF-vdW": -1.54, "r²SCAN+rVV10": -1.5, "range": "0.07 eV, 5% of their mean size", "signs": "agree"}, "in_rev-vdW-DF2": {"move_off_the_site_Å": 0.4, "height_over_the_clean_face's_outermost_atoms_Å": -0.01, "nearest_neighbours_Å": {"Si": [2.8, 2.8], "Zr": [2.96, 3.05, 3.05]}, "bader_charge_e": -0.45, "largest_move_of_a_film_atom_Å": 0.05, "it_and_its_neighbours_Å": "Sb 0.00 0.00 -0.01; Si 1.15 -1.66 -1.95; Si 0.33 2.00 -1.95; Zr 2.69 0.60 -1.11; Zr -1.58 -2.27 -1.29; Zr -2.40 1.39 -1.29"}}, {"site_under_the_outermost_atoms_Å": 5.3, "sublattice": "B", "the_guest_lies": "in the site", "formation_energy_eV": {"rev-vdW-DF2": -0.94, "RPBE": -0.43, "BEEF-vdW": -0.74, "r²SCAN+rVV10": -0.93, "range": "0.51 eV, 67% of their mean size", "signs": "agree"}, "in_rev-vdW-DF2": {"move_off_the_site_Å": 0.06, "height_over_the_clean_face's_outermost_atoms_Å": -5.23, "nearest_neighbours_Å": {"Si": [2.75, 2.75, 2.76, 2.76], "Zr": [2.85, 2.89, 2.89, 2.9]}, "bader_charge_e": -0.48, "largest_move_of_a_film_atom_Å": 0.2, "it_and_its_neighbours_Å": "Sb 0.00 0.00 -5.23; Si -0.41 -2.10 -3.51; Si -1.26 1.72 -3.51; Si 1.28 -1.69 -7.00; Si 0.43 2.07 -7.00; Zr -2.71 -0.61 -4.56; Zr 2.32 -1.42 -4.27; Zr 1.50 2.27 -4.27; Zr -1.07 -0.24 -7.92"}}, {"site_under_the_outermost_atoms_Å": 5.6, "sublattice": "A", "the_guest_lies": "in the site", "formation_energy_eV": {"rev-vdW-DF2": -0.22, "RPBE": 0.32, "BEEF-vdW": 0.06, "r²SCAN+rVV10": -0.08, "range": "0.54 eV, 318% of their mean size", "signs": "differ"}, "in_rev-vdW-DF2": {"move_off_the_site_Å": 0.11, "height_over_the_clean_face's_outermost_atoms_Å": -5.54, "nearest_neighbours_Å": {"Si": [2.63, 2.84], "Zr": [2.78, 2.78, 2.82, 2.82, 3.0, 3.0]}, "bader_charge_e": -0.75, "largest_move_of_a_film_atom_Å": 0.47, "it_and_its_neighbours_Å": "Sb 0.00 0.00 -5.54; Si 2.36 0.53 -6.58; Zr -1.07 -2.21 -4.24; Zr -1.91 1.54 -4.25; Zr 0.59 -1.80 -7.63; Zr -0.23 1.88 -7.63; Si 1.05 0.24 -2.91; Zr 1.69 2.29 -4.58; Zr 2.51 -1.35 -4.58"}}], "run_times": ["rev-vdW-DF2 single points on a crystal at several volumes in VASP, 2 runs (2 to 6 atoms): 395 to 877 s each on 16 vCPUs (AMD EPYC).", "RPBE single points on a crystal at several volumes in VASP, 2 runs (2 to 6 atoms): 23 to 248 s each on 16 vCPUs (AMD EPYC, Intel Xeon).", "BEEF-vdW single points on a crystal at several volumes in VASP, 2 runs (2 to 6 atoms): 395 to 932 s each on 16 vCPUs (AMD EPYC, Intel Xeon).", "r²SCAN+rVV10 single points on a crystal at several volumes in VASP, 2 runs (2 to 6 atoms): 367 to 2,069 s each on 16 vCPUs (AMD EPYC).", "a search with the learned potential PET-MAD, 5 runs (48 atoms): 33 to 55 s each on 16 vCPUs (AMD EPYC).", "rev-vdW-DF2 relaxation of a slab in VASP, with the learned potential PET-MAD choosing the steps, 6 runs (48 atoms): 374 to 615 s each on 16 vCPUs (AMD EPYC).", "rev-vdW-DF2 single point on a slab in VASP, with Bader's charges by critic2, 5 runs (48 atoms): 355 to 571 s each on 16 vCPUs (AMD EPYC, Intel Xeon).", "RPBE, BEEF-vdW and r²SCAN+rVV10 single points on a slab in VASP, 5 runs (48 atoms): 1,363 to 2,039 s each on 16 vCPUs (AMD EPYC, Intel Xeon).", "rev-vdW-DF2 test for spin in VASP, 5 runs (48 atoms): 659 to 1,334 s each on 16 vCPUs (AMD EPYC).", "rev-vdW-DF2 relaxation of a molecule, and its single points in four functionals, in VASP, 2 runs (2 to 4 atoms): 132 to 213 s each on 16 vCPUs (AMD EPYC)."]}